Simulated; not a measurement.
{"formula": "La3(TeO6)(BO3)", "space_group": "P6_3", "property": "Seebeck coefficient against doping and temperature", "of": {"carriers": "holes"}, "method": {"name": "Boltzmann equation at a constant relaxation time, on r²SCAN's bands with spin–orbit coupling", "program": "The DFT code and BoltzTraP2 26.3.1", "known_error": "In our only tests with gaps over 1 eV in r²SCAN, on three oxides and TiCoSb, whose gaps reach 2.2 eV, it fell short of all 14 measured coefficients, typically by a third."}, "notes": ["BoltzTraP2 interpolated the bands from 35 k-points that symmetry leaves distinct, and misses further points near the edges by about 2 meV.", "Each mass is that of one parabolic band with as many holes and the same conductivity or Seebeck coefficient.", "The values without an axis are for grains of all orientations side by side.", "While one sign of carrier conducts, the coefficient depends on how the relaxation time changes with energy, and not on its length. The second set of values has scattering in proportion to the density of states, which in doped crystals missed measurements by more, nearly always falling short, and sometimes had the wrong sign.", "Doping only moves the Fermi level in the static crystal's bands, which is crude at 10²¹ per cm³. Phonon drag and polarons are left out, and whether the crystal can be so doped or so heated isn't calculated.", "The remaining notes are on the crystal's structure and ground state.", "The gap in r²SCAN is typically 20 to 30% too narrow, by our tests."], "caution": "Some of these results are doubtful; see the notes after them.", "structure": {"cell": {"a": 8.929, "c": 5.685}, "sites": [["La", "6c", 0.0729, 0.3523, 0], ["B", "2a", 0, 0, 0.334], ["Te", "2b", "1/3", "2/3", 0.4588], ["O", "6c", 0.0393, 0.1697, 0.3414], ["O", "6c", 0.1365, 0.605, 0.25], ["O", "6c", 0.2236, 0.7579, 0.6541]], "relaxed_in": "r²SCAN", "starting_structure": "a guess, made by putting other elements into another crystal's structure, and relaxing or resizing it with learned potentials"}, "values": {"net_doping_per_cm3": [1e+18, 1e+19, 1e+20, 1e+21], "seebeck_coefficient_microvolt_per_K": {"300 K": [776, 578, 380, 188], "600 K": [861, 662, 464, 269], "900 K": [890, 691, 493, 295]}, "seebeck_coefficient_with_scattering_by_density_of_states_microvolt_per_K": {"300 K": [752, 554, 357, 176], "600 K": [876, 678, 480, 288], "900 K": [907, 708, 510, 312]}, "seebeck_coefficient_by_axis_microvolt_per_K": {"a": {"300 K": [762, 564, 365, 171], "600 K": [852, 654, 456, 262], "900 K": [889, 691, 493, 295]}, "c": {"300 K": [788, 590, 392, 201], "600 K": [866, 668, 470, 273], "900 K": [890, 692, 493, 294]}}, "conductivity_over_relaxation_time_1e18_per_ohm_m_s": {"300 K": [0.0013, 0.013, 0.12, 1.1], "600 K": [0.00086, 0.0086, 0.086, 0.82], "900 K": [0.00075, 0.0075, 0.075, 0.73]}, "conductivity_over_relaxation_time_by_axis_1e18_per_ohm_m_s": {"a": {"300 K": [0.00087, 0.0086, 0.085, 0.71], "600 K": [0.00053, 0.0053, 0.053, 0.5], "900 K": [0.00045, 0.0045, 0.045, 0.44]}, "c": {"300 K": [0.0021, 0.021, 0.2, 1.8], "600 K": [0.0015, 0.015, 0.15, 1.5], "900 K": [0.0013, 0.013, 0.13, 1.3]}}, "fermi_level_below_the_valence_band_top_eV": {"300 K": [-0.19, -0.13, -0.07, 0.0], "600 K": [-0.42, -0.3, -0.19, -0.06], "900 K": [-0.67, -0.49, -0.31, -0.13]}, "conductivity_mass_in_electron_masses": {"300 K": [22, 22, 23, 26], "600 K": [33, 33, 33, 34], "900 K": [38, 38, 38, 38]}, "seebeck_mass_in_electron_masses": {"300 K": [8.9, 8.9, 8.9, 8.6], "600 K": [8.6, 8.6, 8.6, 8.5], "900 K": [7.2, 7.2, 7.2, 7.0]}, "highest_power_factor_over_relaxation_time_1e10_W_per_m_K2_s": {"300 K": 3.8, "600 K": 5.9, "900 K": 6.4}, "doping_at_that_power_factor_per_cm3": {"300 K": 1e+21, "600 K": 1e+21, "900 K": 1e+21}, "seebeck_coefficient_at_that_power_factor_microvolt_per_K": {"300 K": 188, "600 K": 269, "900 K": 295}, "gap_of_these_bands_eV": 4.32}, "ground_state": {"method": "r²SCAN", "program": "dft", "energy_above_hull_meV_per_atom": 0, "magnetic_order": "none"}, "notes_on_the_results": {"notes": ["The holes are so heavy that they may hop rather than move in bands, which the calculation assumes.", "The bands have a gap of 4.32 eV, against a gap of 4.32 eV without spin–orbit coupling. r²SCAN puts empty f bands too low and filled ones too high, so these results would be unreliable if the narrow f bands of La lay near a band edge, which this calculation doesn't tell.", "Within 0.3 eV of their top, the valence bands have maxima at a point near k = (0.02, 0, 0.25) (2 valleys), at K (one valley, in one spin–orbit branch, 0.05 eV lower), at M (one valley, in one spin–orbit branch, 0.06 eV lower), at a point near k = (0.1, 0.1, 0) (one valley, in one spin–orbit branch, 0.07 eV lower) and further off at other points. Here k is in the reciprocal axes of the conventional cell. Valleys with a barrier of under 15 meV between them count as one. Where the coupling parts the spins, a valley that is named for a point may lie beside it.", "The highest power factor is sought among the dopings of 10¹⁷ to 10²¹ per cm³ that give the coefficient the carriers' own sign, and leave the Fermi level within 0.5 eV of the gap. At 300, 600 and 900 K it is still rising at one of those limits."]}, "run_times": {"this_property": ["r²SCAN+SOC single point with band energies, 2 runs (28 atoms, 36 k-points): 73 s (bands at 20 k-points) and 1.8 min (bands at 47 k-points) on 16 vCPUs (Intel Xeon).", "BoltzTraP2, band interpolation and Boltzmann transport (28 atoms, 46 bands, 35 irreducible k-points): 7 s on 4 vCPUs (AMD EPYC).", "BoltzTraP2, band interpolation and search for valleys (28 atoms, 46 bands, 35 irreducible k-points): 2 s on 4 vCPUs (AMD EPYC).", "Together these used 48 vCPU-minutes."]}}